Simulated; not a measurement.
{"formula": "Ba(ClO3)2", "space_group": "Fdd2", "property": "Raman spectrum", "method": {"name": "harmonic modes at Γ, from force constants, Born charges and Raman tensors by perturbation theory in r²SCAN, with Placzek's formula for a powder's areas at 532 nm and 300 K, off resonance", "program": "The DFT code, with our own scripts for the modes, their symmetries and their areas", "known_error": "In our tests on 40 insulators, half of 110 measured Raman lines were met within 1.4%, and nine in ten within 7%; the line of largest area was the one that is measured strongest in 8 of 10 crystals (whose spectra we took from memory), and no efficiency was set against a measured one."}, "notes": ["Strongest means of largest area. Widths aren't calculated, and a narrow line may stand taller.", "Only a few kinds of bond are examined in naming a mode's motion, so it may also stretch others.", "Stability away from Γ wasn't calculated.", "The remaining notes are on the crystal's structure and ground state.", "The gap in r²SCAN is typically 20 to 30% too narrow, by our tests."], "values": {"lines_allowed_by_symmetry": 51, "strongest_line_cm-1": 941, "strongest_line_percent_of_area": 23, "strongest_line_efficiency_1e-9_per_cm_per_sr": 92, "total_efficiency_1e-9_per_cm_per_sr": 400, "lines": [{"frequency_cm-1": 45, "symmetry": "B2", "area_percent_of_strongest": null, "kinetic_energy_and_motion": "O 84%; turns ClO₃ groups"}, {"frequency_cm-1": 50, "symmetry": "B1", "area_percent_of_strongest": 28, "kinetic_energy_and_motion": "O 75%, Cl 17%; turns ClO₃ groups"}, {"frequency_cm-1": 57, "symmetry": "A2", "area_percent_of_strongest": 8, "kinetic_energy_and_motion": "O 36%, Ba 33%, Cl 31%; shifts ClO₃ groups"}, {"frequency_cm-1": 63, "symmetry": "A1", "area_percent_of_strongest": 6, "kinetic_energy_and_motion": "O 58%, Cl 30%; shifts ClO₃ groups"}, {"frequency_cm-1": 65, "symmetry": "B1", "area_percent_of_strongest": "<1", "kinetic_energy_and_motion": "Ba 57%, O 24%, Cl 19%"}, {"frequency_cm-1": 69, "symmetry": "B2", "area_percent_of_strongest": "<1", "kinetic_energy_and_motion": "Ba 56%, O 29%, Cl 15%"}, {"frequency_cm-1": 78, "symmetry": "A2", "area_percent_of_strongest": 2, "kinetic_energy_and_motion": "O 55%, Cl 29%, Ba 16%; shifts ClO₃ groups"}, {"frequency_cm-1": 93, "symmetry": "B2", "area_percent_of_strongest": 6, "kinetic_energy_and_motion": "O 47%, Ba 46%"}, {"frequency_cm-1": 104, "symmetry": "A1", "area_percent_of_strongest": 3, "kinetic_energy_and_motion": "O 79%, Cl 18%; shifts ClO₃ groups"}, {"frequency_cm-1": 107, "symmetry": "B1", "area_percent_of_strongest": 2, "kinetic_energy_and_motion": "O 73%, Cl 21%"}, {"frequency_cm-1": 109, "symmetry": "A2", "area_percent_of_strongest": 3, "kinetic_energy_and_motion": "O 45%, Ba 34%, Cl 21%"}, {"frequency_cm-1": 116, "symmetry": "A1", "area_percent_of_strongest": 19, "kinetic_energy_and_motion": "O 69%, Ba 18%; turns ClO₃ groups"}, {"frequency_cm-1": 117, "symmetry": "A2", "area_percent_of_strongest": 7, "kinetic_energy_and_motion": "O 76%"}, {"frequency_cm-1": 120, "symmetry": "B1", "area_percent_of_strongest": 4, "kinetic_energy_and_motion": "O 67%, Ba 28%; turns ClO₃ groups"}, {"frequency_cm-1": 121, "symmetry": "B1", "area_percent_of_strongest": 3, "kinetic_energy_and_motion": "O 46%, Ba 39%"}, {"frequency_cm-1": 122, "symmetry": "B2", "area_percent_of_strongest": 3, "kinetic_energy_and_motion": "O 80%; turns ClO₃ groups"}, {"frequency_cm-1": 124, "symmetry": "B2", "area_percent_of_strongest": 7, "kinetic_energy_and_motion": "O 54%, Cl 29%, Ba 17%"}, {"frequency_cm-1": 127, "symmetry": "A1", "area_percent_of_strongest": 15, "kinetic_energy_and_motion": "O 83%, Cl 15%; turns ClO₃ groups"}, {"frequency_cm-1": 131, "symmetry": "A2", "area_percent_of_strongest": "<1", "kinetic_energy_and_motion": "O 78%, Cl 22%; turns ClO₃ groups"}, {"frequency_cm-1": 136, "symmetry": "A1", "area_percent_of_strongest": 5, "kinetic_energy_and_motion": "O 65%, Cl 24%; turns ClO₃ groups"}, {"frequency_cm-1": 142, "symmetry": "B2", "area_percent_of_strongest": 4, "kinetic_energy_and_motion": "O 56%, Cl 33%; shifts ClO₃ groups"}, {"frequency_cm-1": 144, "symmetry": "B1", "area_percent_of_strongest": "<1", "kinetic_energy_and_motion": "O 66%, Cl 31%"}, {"frequency_cm-1": 145, "symmetry": "A2", "area_percent_of_strongest": 1, "kinetic_energy_and_motion": "O 72%, Cl 27%"}, {"frequency_cm-1": 163, "symmetry": "A2", "area_percent_of_strongest": 2, "kinetic_energy_and_motion": "O 98%; turns ClO₃ groups"}, {"frequency_cm-1": 167, "symmetry": "B1", "area_percent_of_strongest": 1, "kinetic_energy_and_motion": "O 79%"}, {"frequency_cm-1": 176, "symmetry": "A1", "area_percent_of_strongest": 3, "kinetic_energy_and_motion": "O 75%, Cl 15%"}, {"frequency_cm-1": 187, "symmetry": "B2", "area_percent_of_strongest": 3, "kinetic_energy_and_motion": "O 77%"}, {"frequency_cm-1": 467, "symmetry": "B2", "area_percent_of_strongest": 8, "kinetic_energy_and_motion": "O 87%; bends ClO₃ groups"}, {"frequency_cm-1": 469, "symmetry": "B1", "area_percent_of_strongest": 2, "kinetic_energy_and_motion": "O 86%; bends ClO₃ groups"}, {"frequency_cm-1": 473, "symmetry": "A2", "area_percent_of_strongest": 6, "kinetic_energy_and_motion": "O 86%; bends ClO₃ groups"}, {"frequency_cm-1": 473, "symmetry": "A1", "area_percent_of_strongest": 7, "kinetic_energy_and_motion": "O 88%; bends ClO₃ groups"}, {"frequency_cm-1": 502, "symmetry": "A1", "area_percent_of_strongest": 20, "kinetic_energy_and_motion": "O 85%; bends ClO₃ groups"}, {"frequency_cm-1": 506, "symmetry": "B2", "area_percent_of_strongest": 3, "kinetic_energy_and_motion": "O 88%; bends ClO₃ groups"}, {"frequency_cm-1": 506, "symmetry": "B1", "area_percent_of_strongest": 6, "kinetic_energy_and_motion": "O 87%; bends ClO₃ groups"}, {"frequency_cm-1": 507, "symmetry": "A2", "area_percent_of_strongest": "<1", "kinetic_energy_and_motion": "O 84%, Cl 16%; bends ClO₃ groups"}, {"frequency_cm-1": 610, "symmetry": "A1", "area_percent_of_strongest": 7, "kinetic_energy_and_motion": "O 67%, Cl 33%; bends ClO₃ groups"}, {"frequency_cm-1": 613, "symmetry": "A2", "area_percent_of_strongest": "<1", "kinetic_energy_and_motion": "O 68%, Cl 32%; bends ClO₃ groups"}, {"frequency_cm-1": 616, "symmetry": "B1", "area_percent_of_strongest": 5, "kinetic_energy_and_motion": "O 68%, Cl 32%; bends ClO₃ groups"}, {"frequency_cm-1": 617, "symmetry": "B2", "area_percent_of_strongest": 5, "kinetic_energy_and_motion": "O 68%, Cl 32%; bends ClO₃ groups"}, {"frequency_cm-1": 904, "symmetry": "A1", "area_percent_of_strongest": 7, "kinetic_energy_and_motion": "O 61%, Cl 39%; stretches Cl–O antisymmetrically"}, {"frequency_cm-1": 905, "symmetry": "B2", "area_percent_of_strongest": 2, "kinetic_energy_and_motion": "O 61%, Cl 39%; stretches Cl–O antisymmetrically"}, {"frequency_cm-1": 911, "symmetry": "A2", "area_percent_of_strongest": 16, "kinetic_energy_and_motion": "O 67%, Cl 33%; stretches Cl–O"}, {"frequency_cm-1": 925, "symmetry": "B1", "area_percent_of_strongest": 4, "kinetic_energy_and_motion": "O 71%, Cl 29%; stretches Cl–O"}, {"frequency_cm-1": 941, "symmetry": "A1", "area_percent_of_strongest": 100, "kinetic_energy_and_motion": "O 73%, Cl 27%; stretches Cl–O"}, {"frequency_cm-1": 941, "symmetry": "B2", "area_percent_of_strongest": 35, "kinetic_energy_and_motion": "O 73%, Cl 27%; stretches Cl–O"}, {"frequency_cm-1": 944, "symmetry": "A2", "area_percent_of_strongest": 4, "kinetic_energy_and_motion": "O 69%, Cl 31%; stretches Cl–O"}, {"frequency_cm-1": 949, "symmetry": "B1", "area_percent_of_strongest": 4, "kinetic_energy_and_motion": "O 62%, Cl 38%; stretches Cl–O antisymmetrically"}, {"frequency_cm-1": 1020, "symmetry": "A1", "area_percent_of_strongest": 25, "kinetic_energy_and_motion": "O 65%, Cl 35%; stretches Cl–O antisymmetrically"}, {"frequency_cm-1": 1020, "symmetry": "B2", "area_percent_of_strongest": 7, "kinetic_energy_and_motion": "O 64%, Cl 36%; stretches Cl–O antisymmetrically"}, {"frequency_cm-1": 1027, "symmetry": "A2", "area_percent_of_strongest": "<1", "kinetic_energy_and_motion": "O 65%, Cl 35%; stretches Cl–O antisymmetrically"}, {"frequency_cm-1": 1030, "symmetry": "B1", "area_percent_of_strongest": 19, "kinetic_energy_and_motion": "O 65%, Cl 35%; stretches Cl–O antisymmetrically"}], "optical_modes_by_where_symmetry_allows_them": {"Raman": "13A2", "Raman and infrared": "12A1 + 13B1 + 13B2"}, "mean_electronic_permittivity": 2.52}, "structure": {"cell": {"a": 11.821, "b": 13.448, "c": 7.692}, "sites": [["Ba", "8a", 0, 0, 0], ["Cl", "16b", 0.0504, 0.2304, 0.6898], ["O", "16b", 0.0224, 0.3575, 0.2329], ["O", "16b", 0.0331, 0.1922, 0.1303], ["O", "16b", 0.1194, 0.2032, 0.5374]], "relaxed_in": "r²SCAN", "starting_structure": "a calculated one from the Materials Project"}, "ground_state": {"method": "r²SCAN", "program": "dft", "energy_above_hull_meV_per_atom": 131, "magnetic_order": "none"}, "notes_on_the_results": {"notes": ["Its lines under 50 cm⁻¹ aren't counted among the strongest, in the shares or in the efficiencies. They lie close to the laser's own line, and their areas go nearly as the inverse square of an unsure frequency. As calculated, and in percent of the strongest line above 50 cm⁻¹, the area is 20 at 45 cm⁻¹.", "A spectrum might not resolve the strongest and the line at 941.1 cm⁻¹. As one line, they would have an efficiency of 124 × 10⁻⁹ per cm and steradian, but only vibrations that symmetry makes equal count as one line here.", "In the vibration at 941 cm⁻¹, with the largest move of an atom taken as 0.1 Å, the first-order changes of length include +0.03 to +0.14 Å for Cl–O (1.47 to 1.51 Å long, and changing most at 1.50) and −0.06 to −0.01 Å for Ba–O (2.77 to 3.06 Å long, and changing most at 2.82).", "For the three strongest lines above 50 cm⁻¹, the sites with at least 15% of the kinetic energy are: O1 (51%), Cl (27%) and O2 (17%) in the A1 line at 941 cm⁻¹; O1 (48%), Cl (27%) and O2 (20%) in the B2 line at 941 cm⁻¹; O3 (68%) and Cl (17%) in the B1 line at 50 cm⁻¹. An element's sites are numbered in the structure's order.", "Polar modes are given at their transverse frequencies, with only the Raman area that is scattered within about 15 cm⁻¹ of those. Their longitudinal and oblique waves scatter at other frequencies, up to 1079 cm⁻¹, and are left out of the lines, the total and the shares."]}, "run_times": {"this_property": ["r²SCAN DFPT Γ-point phonons, permittivity and Born charges with their ground state (18 atoms, 32 k-points, further k-points of its own for the field's response): 54 s on 16 vCPUs (Intel Xeon).", "r²SCAN DFPT Raman tensors and χ⁽²⁾ with their ground state (18 atoms, 3×3×3 k-mesh, further k-points of its own for the field's response): 1.9 min on 16 vCPUs (Intel Xeon).", "Together these used 44 vCPU-minutes."]}}